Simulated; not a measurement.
{"material": "amorphous Zr₀.₇Nb₀.₃O₁.₃₁N₀.₅₆ on 4H-SiC", "family": "amorphous insulators on GaN and silicon carbide", "design": {"channel": "4H-SiC", "host": "Zr", "guest": "Nb", "share": 0.3, "nitrogen": 0.3}, "what": "one periodic stack of amorphous Zr₀.₇Nb₀.₃O₁.₃₁N₀.₅₆ and 4H-SiC(0001), with two interfaces", "formula": "Nb10Zr24C120H24N22O52Si120", "method": "Quenched from the melt with the learned potential PET-MAD, and partly relaxed in r²SCAN with the channel's inner planes held. The barriers use this stack's line-up, HSE06 edges for the channel, and dielectric-dependent PBE0 edges for the vibrating glass. The channel is two mirrored halves, whose backs are capped with hydrogen and face each other across a gap.", "check_against_measurements": {"summary": "Barriers for holes were compared with 18 photoemission values from three groups, mostly of simple oxides on GaN. A change of insulator within one group's values was 0.63 eV off, against 1.03 eV for predicting no change, but among the metal oxides alone it was hardly better than predicting no change. Barriers for electrons failed the same check (1.6 eV off, no better than no change), and oxynitrides, the interface's own dipole and the other properties are unchecked.", "properties": {"barrier for holes": {"bar": "missed, with an error in a change of 0.63 eV, where 0.5 was allowed and predicting no change gives 1.03", "least_change_taken_as_resolved": "0.65 eV"}}, "failed": {"barrier for electrons": "an error in a change of 1.63 eV, against a bar of 0.50 and 1.60 for predicting no change"}}, "known_limit": "Against 12 measured cases on GaN and SiC, ten of this method's conduction edges were within about 0.8 eV, as often high as low. MgO's was about 3 eV too low, and that of an oxide of Al and Ti 1.5 eV too high. So a change in the barrier for electrons between insulators was no better than predicting none.", "caveats": ["By our own rule, a cell is partly crystallised if its cations' strongest Bragg peak is over half a perfect crystal's. Glassy ones have 0.15 to 0.4 of it, and some lie between.", "The hybrid's gaps of these glasses can miss those of real films by about 2 eV either way. Silica's is 9.9 eV against a measured 8.9 (Afanas'ev and Stesmans, 2000), and MgO's barriers on GaN are 2.3 eV for holes and 0.1 for electrons, against a measured 1.2 and 2.8 (Supardan and colleagues, 2019)."], "quench_ps": 13.8, "partly_crystallised": false, "strongest_bragg_peak_of_the_cations": 0.422, "barriers_ev": {"electrons": -0.895, "holes": 1.177}, "r2scan_gap_at_one_k_point_ev": 1.764, "largest_force_left_ev_angstrom": 0.338, "structure_from_learned_potential": {"lattice_angstrom": [[9.228, 5.328, 0.0], [-9.228, 5.328, 0.0], [0.0, 0.0, 44.062]], "sites_fractional": [["Si", 0.0048, 0.5016, 0.6223], ["Si", 0.1642, 0.8333, 0.6219], ["Si", 0.9962, 0.9964, 0.6233], ["Si", 0.1701, 0.335, 0.6231], ["Si", 0.3347, 0.6664, 0.6201], ["Si", 0.3356, 0.1674, 0.6238], ["Si", 0.5049, 0.5013, 0.6225], ["Si", 0.6671, 0.835, 0.622], ["Si", 0.4993, 0.9987, 0.6216], ["Si", 0.6723, 0.3378, 0.6232], ["Si", 0.8351, 0.6689, 0.62], ["Si", 0.835, 0.1666, 0.6214], ["C", 0.1677, 0.6686, 0.6073], ["C", 0.3323, 0.0005, 0.6082], ["C", 0.1669, 0.1656, 0.6096], ["C", 0.3362, 0.499, 0.6076], ["C", 0.5011, 0.8338, 0.6072], ["C", 0.5024, 0.3327, 0.6086], ["C", 0.6676, 0.6683, 0.6075], ["C", 0.8339, 0.0007, 0.6074], ["C", 0.6681, 0.1682, 0.6085], ["C", 0.8373, 0.5019, 0.6076], ["C", 0.0005, 0.8347, 0.607], ["C", 0.0028, 0.3336, 0.6081], ["Si", 0.1664, 0.6671, 0.5647], ["Si", 0.3329, 0.0003, 0.5652], ["Si", 0.1666, 0.1664, 0.5658], ["Si", 0.3338, 0.4993, 0.5649], ["Si", 0.5003, 0.8335, 0.5647], ["Si", 0.5003, 0.3329, 0.5654], ["Si", 0.6664, 0.6669, 0.5648], ["Si", 0.8336, 0.0002, 0.5649], ["Si", 0.6668, 0.1672, 0.5652], ["Si", 0.8339, 0.5, 0.5648], ["Si", 0.0002, 0.8339, 0.5646], ["Si", 0.0007, 0.3333, 0.5651], ["C", 0.1667, 0.5, 0.5506], ["C", 0.3333, 0.8333, 0.5506], ["C", 0.1667, 1.0, 0.5506], ["C", 0.3333, 0.3333, 0.5506], ["C", 0.5, 0.6667, 0.5506], ["C", 0.5, 0.1667, 0.5506], ["C", 0.6667, 0.5, 0.5506], ["C", 0.8333, 0.8333, 0.5506], ["C", 0.6667, 1.0, 0.5506], ["C", 0.8333, 0.3333, 0.5506], ["C", 0.0, 0.6667, 0.5506], ["C", 0.0, 0.1667, 0.5506], ["Si", 0.1667, 0.5, 0.5077], ["Si", 0.3333, 0.8333, 0.5077], ["Si", 0.1667, 1.0, 0.5077], ["Si", 0.3333, 0.3333, 0.5077], ["Si", 0.5, 0.6667, 0.5077], ["Si", 0.5, 0.1667, 0.5077], ["Si", 0.6667, 0.5, 0.5077], ["Si", 0.8333, 0.8333, 0.5077], ["Si", 0.6667, 1.0, 0.5077], ["Si", 0.8333, 0.3333, 0.5077], ["Si", 0.0, 0.6667, 0.5077], ["Si", 0.0, 0.1667, 0.5077], ["C", 0.1667, 0.6667, 0.4934], ["C", 0.3333, 0.0, 0.4934], ["C", 0.1667, 0.1667, 0.4934], ["C", 0.3333, 0.5, 0.4934], ["C", 0.5, 0.8333, 0.4934], ["C", 0.5, 0.3333, 0.4934], ["C", 0.6667, 0.6667, 0.4934], ["C", 0.8333, 0.0, 0.4934], ["C", 0.6667, 0.1667, 0.4934], ["C", 0.8333, 0.5, 0.4934], ["C", 0.0, 0.8333, 0.4934], ["C", 0.0, 0.3333, 0.4934], ["Si", 0.1667, 0.6667, 0.4505], ["Si", 0.3333, 0.0, 0.4505], ["Si", 0.1667, 0.1667, 0.4505], ["Si", 0.3333, 0.5, 0.4505], ["Si", 0.5, 0.8333, 0.4505], ["Si", 0.5, 0.3333, 0.4505], ["Si", 0.6667, 0.6667, 0.4505], ["Si", 0.8333, 0.0, 0.4505], ["Si", 0.6667, 0.1667, 0.4505], ["Si", 0.8333, 0.5, 0.4505], ["Si", 0.0, 0.8333, 0.4505], ["Si", 0.0, 0.3333, 0.4505], ["C", 1.0, 0.5, 0.4364], ["C", 0.1667, 0.8333, 0.4364], ["C", 0.0, 0.0, 0.4364], ["C", 0.1667, 0.3333, 0.4364], ["C", 0.3333, 0.6667, 0.4364], ["C", 0.3333, 0.1667, 0.4364], ["C", 0.5, 0.5, 0.4364], ["C", 0.6667, 0.8333, 0.4364], ["C", 0.5, 1.0, 0.4364], ["C", 0.6667, 0.3333, 0.4364], ["C", 0.8333, 0.6667, 0.4364], ["C", 0.8333, 0.1667, 0.4364], ["Si", 1.0, 0.5, 0.3934], ["Si", 0.1667, 0.8333, 0.3934], ["Si", 0.0, 0.0, 0.3934], ["Si", 0.1667, 0.3333, 0.3934], ["Si", 0.3333, 0.6667, 0.3934], ["Si", 0.3333, 0.1667, 0.3934], ["Si", 0.5, 0.5, 0.3934], ["Si", 0.6667, 0.8333, 0.3934], ["Si", 0.5, 1.0, 0.3934], ["Si", 0.6667, 0.3333, 0.3934], ["Si", 0.8333, 0.6667, 0.3934], ["Si", 0.8333, 0.1667, 0.3934], ["C", 0.1667, 0.6667, 0.3791], ["C", 0.3333, 0.0, 0.3791], ["C", 0.1667, 0.1667, 0.3791], ["C", 0.3333, 0.5, 0.3791], ["C", 0.5, 0.8333, 0.3791], ["C", 0.5, 0.3333, 0.3791], ["C", 0.6667, 0.6667, 0.3791], ["C", 0.8333, 0.0, 0.3791], ["C", 0.6667, 0.1667, 0.3791], ["C", 0.8333, 0.5, 0.3791], ["C", 0.0, 0.8333, 0.3791], ["C", 0.0, 0.3333, 0.3791], ["H", 0.1667, 0.6667, 0.3548], ["H", 0.3333, 0.0, 0.3548], ["H", 0.1667, 0.1667, 0.3548], ["H", 0.3333, 0.5, 0.3548], ["H", 0.5, 0.8333, 0.3548], ["H", 0.5, 0.3333, 0.3548], ["H", 0.6667, 0.6667, 0.3548], ["H", 0.8333, 0.0, 0.3548], ["H", 0.6667, 0.1667, 0.3548], ["H", 0.8333, 0.5, 0.3548], ["H", 0.0, 0.8333, 0.3548], ["H", 0.0, 0.3333, 0.3548], ["Si", 0.9985, 0.5003, 0.9985], ["Si", 0.1667, 0.838, 0.0008], ["Si", 0.996, 0.9994, 0.9999], ["Si", 0.1619, 0.3318, 0.0017], ["Si", 0.3299, 0.6694, 0.9979], ["Si", 0.335, 0.1722, 0.9988], ["Si", 0.5003, 0.5036, 0.9989], ["Si", 0.665, 0.8348, 0.999], ["Si", 0.4997, 0.0022, 0.9993], ["Si", 0.6626, 0.3353, 0.9997], ["Si", 0.8336, 0.6687, 0.9991], ["Si", 0.8333, 0.1704, 0.0013], ["C", 0.1643, 0.6687, 0.0137], ["C", 0.3343, 0.0047, 0.0139], ["C", 0.1646, 0.1652, 0.0139], ["C", 0.3318, 0.502, 0.013], ["C", 0.4982, 0.834, 0.0134], ["C", 0.4987, 0.3368, 0.0141], ["C", 0.6666, 0.6689, 0.0134], ["C", 0.8319, 0.0008, 0.0143], ["C", 0.6645, 0.1692, 0.0141], ["C", 0.8316, 0.5009, 0.0133], ["C", 0.9987, 0.8354, 0.0142], ["C", 0.9992, 0.3361, 0.0153], ["Si", 0.1663, 0.6668, 0.0567], ["Si", 0.3338, 0.0011, 0.0569], ["Si", 0.1663, 0.166, 0.057], ["Si", 0.3334, 0.5008, 0.0566], ["Si", 0.4996, 0.8333, 0.0565], ["Si", 0.4998, 0.3339, 0.0569], ["Si", 0.6666, 0.667, 0.0566], ["Si", 0.8331, 0.9999, 0.0571], ["Si", 0.666, 0.1671, 0.057], ["Si", 0.8331, 0.5001, 0.0566], ["Si", 0.9996, 0.8336, 0.0571], ["Si", 1.0, 0.3342, 0.0575], ["C", 0.1667, 0.5, 0.0713], ["C", 0.3333, 0.8333, 0.0713], ["C", 0.1667, 1.0, 0.0713], ["C", 0.3333, 0.3333, 0.0713], ["C", 0.5, 0.6667, 0.0713], ["C", 0.5, 0.1667, 0.0713], ["C", 0.6667, 0.5, 0.0713], ["C", 0.8333, 0.8333, 0.0713], ["C", 0.6667, 1.0, 0.0713], ["C", 0.8333, 0.3333, 0.0713], ["C", 0.0, 0.6667, 0.0713], ["C", 0.0, 0.1667, 0.0713], ["Si", 0.1667, 0.5, 0.1143], ["Si", 0.3333, 0.8333, 0.1143], ["Si", 0.1667, 1.0, 0.1143], ["Si", 0.3333, 0.3333, 0.1143], ["Si", 0.5, 0.6667, 0.1143], ["Si", 0.5, 0.1667, 0.1143], ["Si", 0.6667, 0.5, 0.1143], ["Si", 0.8333, 0.8333, 0.1143], ["Si", 0.6667, 1.0, 0.1143], ["Si", 0.8333, 0.3333, 0.1143], ["Si", 0.0, 0.6667, 0.1143], ["Si", 0.0, 0.1667, 0.1143], ["C", 0.1667, 0.6667, 0.1286], ["C", 0.3333, 0.0, 0.1286], ["C", 0.1667, 0.1667, 0.1286], ["C", 0.3333, 0.5, 0.1286], ["C", 0.5, 0.8333, 0.1286], ["C", 0.5, 0.3333, 0.1286], ["C", 0.6667, 0.6667, 0.1286], ["C", 0.8333, 0.0, 0.1286], ["C", 0.6667, 0.1667, 0.1286], ["C", 0.8333, 0.5, 0.1286], ["C", 0.0, 0.8333, 0.1286], ["C", 0.0, 0.3333, 0.1286], ["Si", 0.1667, 0.6667, 0.1714], ["Si", 0.3333, 0.0, 0.1714], ["Si", 0.1667, 0.1667, 0.1714], ["Si", 0.3333, 0.5, 0.1714], ["Si", 0.5, 0.8333, 0.1714], ["Si", 0.5, 0.3333, 0.1714], ["Si", 0.6667, 0.6667, 0.1714], ["Si", 0.8333, 0.0, 0.1714], ["Si", 0.6667, 0.1667, 0.1714], ["Si", 0.8333, 0.5, 0.1714], ["Si", 0.0, 0.8333, 0.1714], ["Si", 0.0, 0.3333, 0.1714], ["C", 1.0, 0.5, 0.1856], ["C", 0.1667, 0.8333, 0.1856], ["C", 0.0, 0.0, 0.1856], ["C", 0.1667, 0.3333, 0.1856], ["C", 0.3333, 0.6667, 0.1856], ["C", 0.3333, 0.1667, 0.1856], ["C", 0.5, 0.5, 0.1856], ["C", 0.6667, 0.8333, 0.1856], ["C", 0.5, 1.0, 0.1856], ["C", 0.6667, 0.3333, 0.1856], ["C", 0.8333, 0.6667, 0.1856], ["C", 0.8333, 0.1667, 0.1856], ["Si", 1.0, 0.5, 0.2286], ["Si", 0.1667, 0.8333, 0.2286], ["Si", 0.0, 0.0, 0.2286], ["Si", 0.1667, 0.3333, 0.2286], ["Si", 0.3333, 0.6667, 0.2286], ["Si", 0.3333, 0.1667, 0.2286], ["Si", 0.5, 0.5, 0.2286], ["Si", 0.6667, 0.8333, 0.2286], ["Si", 0.5, 1.0, 0.2286], ["Si", 0.6667, 0.3333, 0.2286], ["Si", 0.8333, 0.6667, 0.2286], ["Si", 0.8333, 0.1667, 0.2286], ["C", 0.1667, 0.6667, 0.2429], ["C", 0.3333, 0.0, 0.2429], ["C", 0.1667, 0.1667, 0.2429], ["C", 0.3333, 0.5, 0.2429], ["C", 0.5, 0.8333, 0.2429], ["C", 0.5, 0.3333, 0.2429], ["C", 0.6667, 0.6667, 0.2429], ["C", 0.8333, 0.0, 0.2429], ["C", 0.6667, 0.1667, 0.2429], ["C", 0.8333, 0.5, 0.2429], ["C", 0.0, 0.8333, 0.2429], ["C", 0.0, 0.3333, 0.2429], ["H", 0.1667, 0.6667, 0.2672], ["H", 0.3333, 0.0, 0.2672], ["H", 0.1667, 0.1667, 0.2672], ["H", 0.3333, 0.5, 0.2672], ["H", 0.5, 0.8333, 0.2672], ["H", 0.5, 0.3333, 0.2672], ["H", 0.6667, 0.6667, 0.2672], ["H", 0.8333, 0.0, 0.2672], ["H", 0.6667, 0.1667, 0.2672], ["H", 0.8333, 0.5, 0.2672], ["H", 0.0, 0.8333, 0.2672], ["H", 0.0, 0.3333, 0.2672], ["O", 0.9918, 0.9973, 0.961], ["O", 0.2593, 0.6347, 0.7654], ["Zr", 0.1677, 0.4854, 0.9348], ["O", 0.1153, 0.8891, 0.8549], ["O", 0.6216, 0.8753, 0.7206], ["O", 0.1712, 0.8526, 0.9632], ["Zr", 0.5253, 0.277, 0.7438], ["O", 0.5321, 0.4683, 0.8832], ["Zr", 0.589, 0.5526, 0.8], ["N", 0.0206, 0.4927, 0.7216], ["O", 0.2015, 0.4409, 0.8], ["O", 0.9948, 0.7368, 0.7723], ["N", 0.2871, 0.2179, 0.8493], ["Zr", 0.3481, 0.361, 0.6885], ["O", 0.5215, 0.6662, 0.7754], ["O", 0.8367, 0.1657, 0.7169], ["O", 0.1501, 0.8345, 0.6595], ["O", 0.7456, 0.4484, 0.9061], ["N", 0.8644, 0.66, 0.7133], ["O", 0.2775, 0.5937, 0.8968], ["N", 0.3173, 0.6717, 0.9589], ["O", 0.4018, 0.3471, 0.7904], ["O", 0.654, 0.3371, 0.9616], ["Zr", 0.8883, 0.2048, 0.8746], ["Nb", 0.4289, 0.0215, 0.7998], ["O", 0.2709, 0.8298, 0.817], ["O", 0.5341, 0.448, 0.7172], ["N", 0.0986, 0.2994, 0.849], ["O", 0.7309, 0.1253, 0.9072], ["N", 0.9369, 0.4257, 0.783], ["Zr", 0.3337, 0.8467, 0.9359], ["O", 0.7341, 0.3857, 0.7207], ["O", 0.7705, 0.7344, 0.8183], ["Nb", 0.4735, 0.2691, 0.8619], ["O", 0.465, 0.1996, 0.9001], ["O", 0.4897, 0.9964, 0.9621], ["N", 0.5156, 0.1538, 0.8317], ["O", 0.8371, 0.1656, 0.6593], ["N", 0.9736, 0.9742, 0.6622], ["Nb", 0.8857, 0.5545, 0.7508], ["Zr", 0.8105, 0.9908, 0.6885], ["O", 0.234, 0.6075, 0.8434], ["N", 0.5211, 0.1121, 0.7201], ["O", 0.8572, 0.0109, 0.8556], ["Zr", 0.0316, 0.447, 0.827], ["O", 0.4522, 0.5676, 0.8327], ["Zr", 0.7909, 0.5799, 0.8717], ["Zr", 0.0753, 0.0563, 0.8674], ["Zr", 0.206, 0.7559, 0.8698], ["O", 0.6712, 0.8474, 0.6588], ["O", 0.1492, 0.3185, 0.964], ["Zr", 0.8221, 0.3352, 0.9351], ["O", 0.837, 0.6738, 0.6574], ["N", 0.0179, 0.4971, 0.6611], ["O", 0.9787, 0.1095, 0.9061], ["Nb", 0.2046, 0.2573, 0.8057], ["O", 0.8511, 0.6825, 0.9621], ["N", 0.1127, 0.2213, 0.7649], ["N", 0.8308, 0.1749, 0.9629], ["N", 0.2788, 0.3401, 0.9114], ["Nb", 0.422, 0.7387, 0.7362], ["O", 0.5537, 0.8773, 0.8225], ["O", 0.8636, 0.7625, 0.8946], ["O", 0.6732, 0.8455, 0.9618], ["O", 0.6491, 0.4374, 0.8355], ["O", 0.7872, 0.0258, 0.7789], ["Zr", 0.365, 0.0053, 0.6907], ["N", 0.5209, 0.4976, 0.6614], ["Zr", 0.6704, 0.0586, 0.7477], ["O", 0.2932, 0.5093, 0.715], ["O", 0.3089, 0.2037, 0.7228], ["Zr", 0.7977, 0.0184, 0.936], ["Nb", 0.994, 0.8336, 0.6888], ["O", 0.5106, 0.5048, 0.9617], ["Zr", 0.3107, 0.4616, 0.8696], ["N", 0.7, 0.3638, 0.6623], ["Nb", 0.7112, 0.3197, 0.8083], ["Zr", 0.7573, 0.9174, 0.8167], ["Zr", 0.8552, 0.3377, 0.6897], ["Nb", 0.1843, 0.582, 0.6896], ["O", 0.3801, 0.8868, 0.8914], ["N", 0.6063, 0.1758, 0.7768], ["N", 0.8216, 0.2861, 0.8384], ["Zr", 0.5156, 0.3762, 0.9297], ["O", 0.3403, 0.1708, 0.662], ["O", 0.4889, 0.9946, 0.6582], ["O", 0.1867, 0.3435, 0.6606], ["O", 0.9866, 0.3808, 0.9034], ["O", 0.1634, 0.9197, 0.7141], ["Nb", 0.1811, 0.1774, 0.936], ["Zr", 0.1338, 0.0567, 0.7455], ["O", 0.1444, 0.009, 0.9098], ["O", 0.3214, 0.6546, 0.6567], ["Zr", 0.9976, 0.8075, 0.9313], ["O", 0.9699, 0.5945, 0.849], ["N", 0.2676, 0.0377, 0.7823], ["Zr", 0.1026, 0.4181, 0.7573], ["N", 0.3138, 0.776, 0.7082], ["N", 0.7046, 0.469, 0.7745], ["O", 0.9439, 0.9545, 0.7193], ["O", 0.1095, 0.7216, 0.9112], ["Nb", 0.691, 0.5121, 0.6867], ["O", 0.4649, 0.8895, 0.7666], ["Zr", 0.3825, 0.691, 0.8071], ["N", 0.338, 0.1955, 0.9594], ["O", 0.0454, 0.0314, 0.8149], ["N", 0.9948, 0.4838, 0.9599], ["Zr", 0.0944, 0.867, 0.8085]]}, "structure_after_r2scan": {"lattice_angstrom": [[9.228, 5.328, 0.0], [-9.228, 5.328, 0.0], [0.0, 0.0, 44.062]], "sites_fractional": [["Si", 0.0029, 0.4976, 0.6219], ["Si", 0.1651, 0.8306, 0.6215], ["Si", 0.9959, 0.992, 0.6238], ["Si", 0.171, 0.3352, 0.6234], ["Si", 0.3343, 0.6659, 0.6201], ["Si", 0.3348, 0.1653, 0.6236], ["Si", 0.5065, 0.4994, 0.6234], ["Si", 0.6657, 0.8316, 0.6216], ["Si", 0.5001, 0.9973, 0.6212], ["Si", 0.672, 0.3337, 0.623], ["Si", 0.8346, 0.6663, 0.6199], ["Si", 0.835, 0.1617, 0.6213], ["C", 0.1666, 0.6656, 0.6072], ["C", 0.3327, 0.999, 0.6083], ["C", 0.166, 0.1647, 0.6102], ["C", 0.3373, 0.4983, 0.6083], ["C", 0.5007, 0.832, 0.607], ["C", 0.5025, 0.3307, 0.6087], ["C", 0.6675, 0.666, 0.6075], ["C", 0.8338, 0.9969, 0.6074], ["C", 0.6691, 0.1657, 0.6084], ["C", 0.8363, 0.4993, 0.6076], ["C", 0.001, 0.832, 0.6071], ["C", 0.0026, 0.3304, 0.6082], ["Si", 0.1661, 0.6665, 0.5646], ["Si", 0.333, 0.0001, 0.5651], ["Si", 0.1661, 0.1663, 0.5659], ["Si", 0.3342, 0.4992, 0.5651], ["Si", 0.5002, 0.8331, 0.5645], ["Si", 0.5005, 0.3327, 0.5655], ["Si", 0.6662, 0.6664, 0.5648], ["Si", 0.8336, 0.9994, 0.5648], ["Si", 0.667, 0.1668, 0.5651], ["Si", 0.8339, 0.4997, 0.5648], ["Si", 0.0002, 0.8334, 0.5646], ["Si", 0.0008, 0.3327, 0.565], ["C", 0.1667, 0.5, 0.5506], ["C", 0.3333, 0.8333, 0.5506], ["C", 0.1667, 1.0, 0.5506], ["C", 0.3333, 0.3333, 0.5506], ["C", 0.5, 0.6667, 0.5506], ["C", 0.5, 0.1667, 0.5506], ["C", 0.6667, 0.5, 0.5506], ["C", 0.8333, 0.8333, 0.5506], ["C", 0.6667, 1.0, 0.5506], ["C", 0.8333, 0.3333, 0.5506], ["C", 0.0, 0.6667, 0.5506], ["C", 0.0, 0.1667, 0.5506], ["Si", 0.1667, 0.5, 0.5077], ["Si", 0.3333, 0.8333, 0.5077], ["Si", 0.1667, 1.0, 0.5077], ["Si", 0.3333, 0.3333, 0.5077], ["Si", 0.5, 0.6667, 0.5077], ["Si", 0.5, 0.1667, 0.5077], ["Si", 0.6667, 0.5, 0.5077], ["Si", 0.8333, 0.8333, 0.5077], ["Si", 0.6667, 1.0, 0.5077], ["Si", 0.8333, 0.3333, 0.5077], ["Si", 0.0, 0.6667, 0.5077], ["Si", 0.0, 0.1667, 0.5077], ["C", 0.1667, 0.6667, 0.4934], ["C", 0.3333, 0.0, 0.4934], ["C", 0.1667, 0.1667, 0.4934], ["C", 0.3333, 0.5, 0.4934], ["C", 0.5, 0.8333, 0.4934], ["C", 0.5, 0.3333, 0.4934], ["C", 0.6667, 0.6667, 0.4934], ["C", 0.8333, 0.0, 0.4934], ["C", 0.6667, 0.1667, 0.4934], ["C", 0.8333, 0.5, 0.4934], ["C", 0.0, 0.8333, 0.4934], ["C", 0.0, 0.3333, 0.4934], ["Si", 0.1667, 0.6667, 0.4505], ["Si", 0.3333, 0.0, 0.4505], ["Si", 0.1667, 0.1667, 0.4505], ["Si", 0.3333, 0.5, 0.4505], ["Si", 0.5, 0.8333, 0.4505], ["Si", 0.5, 0.3333, 0.4505], ["Si", 0.6667, 0.6667, 0.4505], ["Si", 0.8333, 0.0, 0.4505], ["Si", 0.6667, 0.1667, 0.4505], ["Si", 0.8333, 0.5, 0.4505], ["Si", 0.0, 0.8333, 0.4505], ["Si", 0.0, 0.3333, 0.4505], ["C", 1.0, 0.5, 0.4364], ["C", 0.1667, 0.8333, 0.4364], ["C", 0.0, 0.0, 0.4364], ["C", 0.1667, 0.3333, 0.4364], ["C", 0.3333, 0.6667, 0.4364], ["C", 0.3333, 0.1667, 0.4364], ["C", 0.5, 0.5, 0.4364], ["C", 0.6667, 0.8333, 0.4364], ["C", 0.5, 1.0, 0.4364], ["C", 0.6667, 0.3333, 0.4364], ["C", 0.8333, 0.6667, 0.4364], ["C", 0.8333, 0.1667, 0.4364], ["Si", 1.0, 0.5, 0.3934], ["Si", 0.1667, 0.8333, 0.3934], ["Si", 0.0, 0.0, 0.3934], ["Si", 0.1667, 0.3333, 0.3934], ["Si", 0.3333, 0.6667, 0.3934], ["Si", 0.3333, 0.1667, 0.3934], ["Si", 0.5, 0.5, 0.3934], ["Si", 0.6667, 0.8333, 0.3934], ["Si", 0.5, 1.0, 0.3934], ["Si", 0.6667, 0.3333, 0.3934], ["Si", 0.8333, 0.6667, 0.3934], ["Si", 0.8333, 0.1667, 0.3934], ["C", 0.1667, 0.6667, 0.3791], ["C", 0.3333, 0.0, 0.3791], ["C", 0.1667, 0.1667, 0.3791], ["C", 0.3333, 0.5, 0.3791], ["C", 0.5, 0.8333, 0.3791], ["C", 0.5, 0.3333, 0.3791], ["C", 0.6667, 0.6667, 0.3791], ["C", 0.8333, 0.0, 0.3791], ["C", 0.6667, 0.1667, 0.3791], ["C", 0.8333, 0.5, 0.3791], ["C", 0.0, 0.8333, 0.3791], ["C", 0.0, 0.3333, 0.3791], ["H", 0.1667, 0.6667, 0.3548], ["H", 0.3333, 0.0, 0.3548], ["H", 0.1667, 0.1667, 0.3548], ["H", 0.3333, 0.5, 0.3548], ["H", 0.5, 0.8333, 0.3548], ["H", 0.5, 0.3333, 0.3548], ["H", 0.6667, 0.6667, 0.3548], ["H", 0.8333, 0.0, 0.3548], ["H", 0.6667, 0.1667, 0.3548], ["H", 0.8333, 0.5, 0.3548], ["H", 0.0, 0.8333, 0.3548], ["H", 0.0, 0.3333, 0.3548], ["Si", 0.9977, 0.4993, 0.9981], ["Si", 0.1652, 0.8351, 0.0008], ["Si", 0.9943, 0.0001, 0.0011], ["Si", 0.1625, 0.3318, 0.0016], ["Si", 0.3304, 0.6689, 0.9987], ["Si", 0.3341, 0.1692, 0.9998], ["Si", 0.4999, 0.5019, 0.999], ["Si", 0.6639, 0.834, 0.9997], ["Si", 0.5003, 0.0018, 0.0006], ["Si", 0.6632, 0.3345, 0.9992], ["Si", 0.8334, 0.6686, 0.999], ["Si", 0.8325, 0.17, 0.0014], ["C", 0.1635, 0.6672, 0.0138], ["C", 0.3327, 0.0017, 0.0141], ["C", 0.1647, 0.1656, 0.0143], ["C", 0.3322, 0.5013, 0.0131], ["C", 0.4981, 0.8334, 0.014], ["C", 0.4991, 0.3354, 0.0141], ["C", 0.6664, 0.668, 0.0133], ["C", 0.83, 0.0005, 0.0149], ["C", 0.6647, 0.1695, 0.0144], ["C", 0.8315, 0.5006, 0.013], ["C", 0.9984, 0.835, 0.014], ["C", 0.9995, 0.3359, 0.0151], ["Si", 0.1658, 0.6662, 0.0567], ["Si", 0.3333, 0.0004, 0.0571], ["Si", 0.1663, 0.1662, 0.0573], ["Si", 0.3334, 0.5006, 0.0566], ["Si", 0.4994, 0.8329, 0.0569], ["Si", 0.5001, 0.3336, 0.0569], ["Si", 0.6666, 0.6667, 0.0566], ["Si", 0.8326, 0.9999, 0.0574], ["Si", 0.6661, 0.1673, 0.0571], ["Si", 0.833, 0.4999, 0.0564], ["Si", 0.9995, 0.8333, 0.0571], ["Si", 0.9999, 0.3341, 0.0573], ["C", 0.1667, 0.5, 0.0713], ["C", 0.3333, 0.8333, 0.0713], ["C", 0.1667, 1.0, 0.0713], ["C", 0.3333, 0.3333, 0.0713], ["C", 0.5, 0.6667, 0.0713], ["C", 0.5, 0.1667, 0.0713], ["C", 0.6667, 0.5, 0.0713], ["C", 0.8333, 0.8333, 0.0713], ["C", 0.6667, 1.0, 0.0713], ["C", 0.8333, 0.3333, 0.0713], ["C", 0.0, 0.6667, 0.0713], ["C", 0.0, 0.1667, 0.0713], ["Si", 0.1667, 0.5, 0.1143], ["Si", 0.3333, 0.8333, 0.1143], ["Si", 0.1667, 1.0, 0.1143], ["Si", 0.3333, 0.3333, 0.1143], ["Si", 0.5, 0.6667, 0.1143], ["Si", 0.5, 0.1667, 0.1143], ["Si", 0.6667, 0.5, 0.1143], ["Si", 0.8333, 0.8333, 0.1143], ["Si", 0.6667, 1.0, 0.1143], ["Si", 0.8333, 0.3333, 0.1143], ["Si", 0.0, 0.6667, 0.1143], ["Si", 0.0, 0.1667, 0.1143], ["C", 0.1667, 0.6667, 0.1286], ["C", 0.3333, 0.0, 0.1286], ["C", 0.1667, 0.1667, 0.1286], ["C", 0.3333, 0.5, 0.1286], ["C", 0.5, 0.8333, 0.1286], ["C", 0.5, 0.3333, 0.1286], ["C", 0.6667, 0.6667, 0.1286], ["C", 0.8333, 0.0, 0.1286], ["C", 0.6667, 0.1667, 0.1286], ["C", 0.8333, 0.5, 0.1286], ["C", 0.0, 0.8333, 0.1286], ["C", 0.0, 0.3333, 0.1286], ["Si", 0.1667, 0.6667, 0.1714], ["Si", 0.3333, 0.0, 0.1714], ["Si", 0.1667, 0.1667, 0.1714], ["Si", 0.3333, 0.5, 0.1714], ["Si", 0.5, 0.8333, 0.1714], ["Si", 0.5, 0.3333, 0.1714], ["Si", 0.6667, 0.6667, 0.1714], ["Si", 0.8333, 0.0, 0.1714], ["Si", 0.6667, 0.1667, 0.1714], ["Si", 0.8333, 0.5, 0.1714], ["Si", 0.0, 0.8333, 0.1714], ["Si", 0.0, 0.3333, 0.1714], ["C", 1.0, 0.5, 0.1856], ["C", 0.1667, 0.8333, 0.1856], ["C", 0.0, 0.0, 0.1856], ["C", 0.1667, 0.3333, 0.1856], ["C", 0.3333, 0.6667, 0.1856], ["C", 0.3333, 0.1667, 0.1856], ["C", 0.5, 0.5, 0.1856], ["C", 0.6667, 0.8333, 0.1856], ["C", 0.5, 1.0, 0.1856], ["C", 0.6667, 0.3333, 0.1856], ["C", 0.8333, 0.6667, 0.1856], ["C", 0.8333, 0.1667, 0.1856], ["Si", 1.0, 0.5, 0.2286], ["Si", 0.1667, 0.8333, 0.2286], ["Si", 0.0, 0.0, 0.2286], ["Si", 0.1667, 0.3333, 0.2286], ["Si", 0.3333, 0.6667, 0.2286], ["Si", 0.3333, 0.1667, 0.2286], ["Si", 0.5, 0.5, 0.2286], ["Si", 0.6667, 0.8333, 0.2286], ["Si", 0.5, 1.0, 0.2286], ["Si", 0.6667, 0.3333, 0.2286], ["Si", 0.8333, 0.6667, 0.2286], ["Si", 0.8333, 0.1667, 0.2286], ["C", 0.1667, 0.6667, 0.2429], ["C", 0.3333, 0.0, 0.2429], ["C", 0.1667, 0.1667, 0.2429], ["C", 0.3333, 0.5, 0.2429], ["C", 0.5, 0.8333, 0.2429], ["C", 0.5, 0.3333, 0.2429], ["C", 0.6667, 0.6667, 0.2429], ["C", 0.8333, 0.0, 0.2429], ["C", 0.6667, 0.1667, 0.2429], ["C", 0.8333, 0.5, 0.2429], ["C", 0.0, 0.8333, 0.2429], ["C", 0.0, 0.3333, 0.2429], ["H", 0.1667, 0.6667, 0.2672], ["H", 0.3333, 0.0, 0.2672], ["H", 0.1667, 0.1667, 0.2672], ["H", 0.3333, 0.5, 0.2672], ["H", 0.5, 0.8333, 0.2672], ["H", 0.5, 0.3333, 0.2672], ["H", 0.6667, 0.6667, 0.2672], ["H", 0.8333, 0.0, 0.2672], ["H", 0.6667, 0.1667, 0.2672], ["H", 0.8333, 0.5, 0.2672], ["H", 0.0, 0.8333, 0.2672], ["H", 0.0, 0.3333, 0.2672], ["O", 0.9848, 0.0059, 0.9631], ["O", 0.2568, 0.6017, 0.7658], ["Zr", 0.1723, 0.4868, 0.9349], ["O", 0.1451, 0.8644, 0.8576], ["O", 0.617, 0.8369, 0.722], ["O", 0.1676, 0.8414, 0.9629], ["Zr", 0.5256, 0.2419, 0.7427], ["O", 0.5146, 0.433, 0.8837], ["Zr", 0.5755, 0.5069, 0.801], ["N", 0.0265, 0.4479, 0.7194], ["O", 0.2031, 0.4086, 0.7994], ["O", 0.9816, 0.6966, 0.7739], ["N", 0.2716, 0.1731, 0.8533], ["Zr", 0.355, 0.3361, 0.6888], ["O", 0.5157, 0.621, 0.7751], ["O", 0.8242, 0.1338, 0.7175], ["O", 0.1555, 0.8293, 0.6593], ["O", 0.7798, 0.4682, 0.9028], ["N", 0.8726, 0.6353, 0.7124], ["O", 0.2964, 0.5791, 0.8968], ["N", 0.3201, 0.6733, 0.9595], ["O", 0.3916, 0.3049, 0.7948], ["O", 0.6566, 0.3347, 0.9609], ["Zr", 0.8978, 0.1872, 0.8749], ["Nb", 0.4178, 0.9853, 0.7986], ["O", 0.2794, 0.7955, 0.8179], ["O", 0.5374, 0.4172, 0.7167], ["N", 0.0996, 0.2731, 0.8471], ["O", 0.7412, 0.123, 0.9068], ["N", 0.9484, 0.4027, 0.78], ["Zr", 0.3452, 0.8515, 0.9374], ["O", 0.7364, 0.3592, 0.7222], ["O", 0.7552, 0.6823, 0.825], ["Nb", 0.4632, 0.2345, 0.8639], ["O", 0.4756, 0.1817, 0.9027], ["O", 0.4952, 0.9991, 0.9634], ["N", 0.5068, 0.1188, 0.8317], ["O", 0.8379, 0.1524, 0.6592], ["N", 0.9738, 0.9641, 0.6627], ["Nb", 0.8834, 0.5121, 0.7535], ["Zr", 0.8096, 0.9709, 0.6881], ["O", 0.2314, 0.5719, 0.8436], ["N", 0.5082, 0.0693, 0.7213], ["O", 0.8475, 0.9841, 0.8578], ["Zr", 0.0327, 0.4238, 0.8242], ["O", 0.4455, 0.5277, 0.8332], ["Zr", 0.8021, 0.5744, 0.865], ["Zr", 0.0547, 0.9935, 0.8709], ["Zr", 0.2418, 0.7391, 0.8709], ["O", 0.6656, 0.8374, 0.6586], ["O", 0.1536, 0.3212, 0.9639], ["Zr", 0.8236, 0.3324, 0.9334], ["O", 0.8357, 0.6674, 0.6576], ["N", 0.0134, 0.4834, 0.6609], ["O", 0.9786, 0.0863, 0.9064], ["Nb", 0.1934, 0.2204, 0.8094], ["O", 0.8504, 0.6806, 0.9618], ["N", 0.0992, 0.1759, 0.7696], ["N", 0.8313, 0.1766, 0.9629], ["N", 0.2739, 0.3152, 0.9127], ["Nb", 0.4181, 0.6919, 0.7364], ["O", 0.557, 0.8261, 0.8256], ["O", 0.8959, 0.7656, 0.8883], ["O", 0.6688, 0.8429, 0.9626], ["O", 0.6363, 0.3964, 0.8374], ["O", 0.7802, 0.9861, 0.7816], ["Zr", 0.3591, 0.9335, 0.6923], ["N", 0.5249, 0.4919, 0.6625], ["Zr", 0.6668, 0.0161, 0.7499], ["O", 0.2998, 0.4758, 0.7182], ["O", 0.3075, 0.1871, 0.7269], ["Zr", 0.8003, 0.0145, 0.9379], ["Nb", 0.995, 0.8149, 0.6891], ["O", 0.5067, 0.4978, 0.9618], ["Zr", 0.3093, 0.432, 0.8705], ["N", 0.7004, 0.3525, 0.6625], ["Nb", 0.6925, 0.2758, 0.8108], ["Zr", 0.7622, 0.8797, 0.8196], ["Zr", 0.848, 0.3116, 0.6899], ["Nb", 0.178, 0.5318, 0.6864], ["O", 0.4064, 0.8752, 0.8933], ["N", 0.6005, 0.1371, 0.7774], ["N", 0.8271, 0.2689, 0.8385], ["Zr", 0.4989, 0.3592, 0.931], ["O", 0.3341, 0.1717, 0.6613], ["O", 0.4939, 0.9911, 0.6578], ["O", 0.1916, 0.3574, 0.6625], ["O", 0.9966, 0.3677, 0.9035], ["O", 0.1672, 0.8992, 0.7141], ["Nb", 0.1722, 0.1567, 0.9378], ["Zr", 0.1348, 0.0254, 0.7471], ["O", 0.1365, 0.9752, 0.9141], ["O", 0.3211, 0.6602, 0.6568], ["Zr", 0.998, 0.7607, 0.9294], ["O", 0.9743, 0.5903, 0.8397], ["N", 0.2532, 0.9942, 0.7841], ["Zr", 0.1144, 0.3822, 0.7558], ["N", 0.3063, 0.728, 0.7099], ["N", 0.6997, 0.4277, 0.7769], ["O", 0.9423, 0.9261, 0.7194], ["O", 0.1322, 0.6967, 0.9109], ["Nb", 0.6952, 0.4998, 0.6866], ["O", 0.465, 0.8496, 0.7692], ["Zr", 0.3835, 0.6568, 0.8071], ["N", 0.3349, 0.1841, 0.9604], ["O", 0.0225, 0.9648, 0.8197], ["N", 0.994, 0.4869, 0.9588], ["Zr", 0.0839, 0.8113, 0.8124]]}, "definitions": "The barrier for holes is the channel's valence edge less the insulator's, and that for electrons is the insulator's conduction edge less the channel's. By our own rule, the glass's valence edge passes over one filled level for every 20 anions, which in oxides usually puts it 0.2 to 0.7 eV under the highest, and with nitrogen can put it further. Its conduction edge passes over up to as many empty levels that are spread over fewer than ten atoms.", "run_times": ["r²SCAN and HSE06 on the channel's crystal (8 atoms): 8 s on 16 vCPUs (Intel Xeon).", "melt, quench and vibrations of the glass with PET-MAD, 6 runs (106 atoms): 2,060 to 2,138 s each on 4 vCPUs (AMD EPYC).", "r²SCAN relaxation of the glass in the DFT code, 6 runs (106 atoms): 208 to 1,317 s each on 16 vCPUs (AMD EPYC, Intel Xeon).", "levels of the glass in the DFT code, once with HSE06 and twice with dielectric-dependent PBE0, 6 runs (106 atoms): 224 to 548 s each on 16 vCPUs (AMD EPYC, Intel Xeon).", "melt and quench of the insulator on the channel with PET-MAD, 10 runs (276 atoms): 1,220 to 1,739 s each on 16 vCPUs (AMD EPYC).", "r²SCAN relaxation of the stack in the DFT code, 10 runs (372 atoms): 211 to 527 s each on 16 vCPUs (AMD EPYC, Intel Xeon)."]}